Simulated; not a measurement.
{"formula": "Eu2GdOsO6", "space_group": "R-3", "property": "refractive index and optical absorption", "method": {"name": "r²SCAN by independent particles, moved to HSE06's gap, without excitons, local fields, phonons or spin–orbit coupling", "program": "dft"}, "notes": ["The remaining notes are on the crystal's structure and ground state.", "r²SCAN can make the volume of a compound of divalent Eu 5% too small.", "r²SCAN puts europium's filled 4f states too high, so the real gap may be much wider than r²SCAN's.", "The magnetic orders were compared without spin–orbit coupling, which is strong on Os, and can change which is lowest.", "r²SCAN can choose the wrong magnetic order, or give one to a crystal that really has none."], "caution": "Some of these results are doubtful; see the notes after them.", "structure": {"cell": {"a": 5.931, "c": 13.604}, "sites": [["Eu", "6c", 0, 0, 0.2684], ["Gd", "3a", 0, 0, 0], ["Os", "3b", 0, 0, 0.5], ["O", "18f", 0.0309, 0.4209, 0.2491]], "relaxed_in": "r²SCAN", "starting_structure": "a calculated one from the Open Quantum Materials Database"}, "values": {"refractive_index_at_589_nm": null, "onset_of_direct_absorption_at_1_per_μm_eV": null}, "ground_state": {"method": "r²SCAN", "program": "dft", "energy_above_hull_meV_per_atom": 79, "magnetic_order": "ferrimagnetic"}, "notes_on_the_results": {"notes": ["The unshifted direct gap is under 0.15 eV. The dipoles grow as one over that gap, and a shift doesn't shrink them, so the absorption near the edge can be far too high. So none of the figures in these notes is given as a value.", "Optical spectrum by independent particles, in the DFT code with r²SCAN, without excitons, local fields, phonons or spin–orbit coupling. Every transition is moved up by 0.29 eV, which makes the least direct gap 0.38 eV, as in HSE06. That is also its band gap, to within 0.02 eV.", "The transition across r²SCAN's least direct gap, at Γ, is forbidden or nearly so: its Kane energy 2|p|²/m is under 0.01 eV. No transition at that point up to 3.0 eV higher has a mean Kane energy of 1 eV. But absorption is strong just above that gap, from transitions at other k-points, so this one doesn't describe the edge, which is given no Kane energy.", "Averaged over polarisations, absorption reaches 1 per μm (10⁴ cm⁻¹) at 0.38 eV, which is at the band gap of 0.37 eV, and 10 per μm at 0.42 eV. At 589 nm (2.10 eV) there is none.", "The polarisations' onsets lie close together: their spread, from where one reaches 1 per μm to where all do, is 0.03 eV.", "Up to 7 eV, the mean ε₂, smoothed by 0.1 eV, has peaks of 22 at 0.5 eV and 4.4 at 4.3 eV.", "With the ions held, the mean permittivity is 18.15 in the static limit, for a long-wave index of 4.26 and a birefringence of 2.841. At 589 nm the mean refractive index is 1.92 (2.09 across c and 1.52 along c), with a birefringence of 0.569. That photon's energy lies above the direct gap, so the index there is the real part of a complex one, and can change fast with the wavelength. The mean index rises by 0.5182 from 656 to 486 nm, for an Abbe number of 1.8, which doesn't count, since the crystal absorbs at or near those wavelengths.", "Sunlight (AM1.5G) offers 67.3 mA/cm² above the band gap of 0.37 eV, of which a film 500 nm thick on a mirror, with no reflection at its front, absorbs 46.8. With only the radiative loss of a perfect absorber with that gap, the film's efficiency would be 5.4%.", "The shift exceeds the gap that it corrects, so the strength of the absorption near the edge is uncertain. In a magnet one shift for all transitions is crude, and those within an ion's own shell, which colour many such crystals, are missing. If p, d or f levels of Os form a band edge, spin–orbit coupling mixes them, which can brighten a weak or forbidden transition, though not one that parity forbids. r²SCAN misplaces the f levels of Eu and Gd, so the transitions from or to them are unreliable.", "HSE06 can hold up moments and open a false gap in a compound of a 4d or 5d metal that is really a metal, as many ruthenates and molybdates are.", "The remaining notes are on the crystal's structure and ground state.", "The crystal's relaxation began in space group P-1 with 10 atoms in the primitive cell, and ended within 0.03 Å of the higher symmetry of space group R-3.", "The Os ions lie on a symmetry axis and, by a rough count from the net moment, may have their d level partly filled, and no run started from a Jahn–Teller distortion that alternates from ion to ion. So r²SCAN could have missed a gap that needs such a distortion, or an order of the orbitals or charges."], "on_the_method": {"known_error": "Our tests don't cover a spectrum that fails its checks."}}, "run_times": {"this_property": ["HSE06 single point with band energies, 3 runs (10 atoms, 4×4×4 k-mesh, spin-polarised): from 49 s (bands at 1 k-point) to 2.5 min (bands at 3 k-points) on 16 vCPUs, summing to 5.4 min.", "PBEsol+U single point (10 atoms, 3×3×3 k-mesh, spin-polarised): 8 s on 4 vCPUs (Intel Xeon).", "PBEsol+U search for the lowest filling of the orbitals (10 atoms, 3×3×3 k-mesh, spin-polarised, light settings): 11 s on 4 vCPUs (Intel Xeon).", "PBEsol+U single point, 5 runs (10 atoms, 3×3×3 k-mesh, spin-polarised): 5 to 6 s each on 4 vCPUs (Intel Xeon), summing to 29 s.", "r²SCAN single point with independent-particle optics (10 atoms, 676 k-points, 338-point k-mesh for the optics, 133 bands, k·p interpolation between the k-points, spin-polarised): 38 s on 16 vCPUs (Intel Xeon).", "r²SCAN single point with independent-particle optics (10 atoms, 676 k-points, 1 k-point for the optics, 54 empty bands, spin-polarised): 55 s on 16 vCPUs (Intel Xeon).", "Together these used 1.9 vCPU-hours."]}}